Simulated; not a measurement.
{"title": "Dissociative adsorption, on bare Rh(111): GaMe₃ dissociates at its bond to Me", "sort": "dissociative adsorption", "process": "Steps of this sort occur in chemical vapour and atomic layer deposition. These molecules and this surface are one of many combinations that were calculated for comparison, and need not be a working process.", "equation": "GaMe₃ → GaMe₂* + Me*", "notation": "A star marks what is bound to the surface. Me is methyl.", "surface": "bare Rh(111)", "molecules": ["GaMe₃, trimethylgallium (TMGa)"], "series": [{"series": "on several surfaces: GaMe₃ dissociates at its bond to Me", "what_changes": "the surface", "here": "bare Rh(111)"}, {"series": "on bare Rh(111): MMe₃ dissociates at its bond to Me", "what_changes": "the central atom M", "here": "Ga"}], "method": {"slab": "The slab was cut from the bulk crystal, with 4 atomic layers. The lowest 2 are held at the bulk's places. The cell has r²SCAN+rVV10's own lattice constants. For this record DFT relaxed all but the 32 held atoms of the slab's 64 (Rh₆₄), in a periodic cell of 10.71 by 10.71 Å at 120° (0.99 nm²) that is 25 Å high.", "dft": "Plane-wave PAW DFT in our DFT code, with a cutoff of 510 eV (around which the plane waves fade out), a 3×3 mesh of k-points centred on Γ, Gaussian smearing of 0.2 eV and a dipole correction. Each gas is one molecule in a box, at the same cutoff. Structures were converged on r²SCAN+rVV10's own forces, to 0.03 eV/Å unless a doubt says otherwise, by our optimiser, in which a learned potential only chooses the next point. Each energy is then a single point with a search for lower electronic states, magnetic ones included. That search keeps the metal's magnetic order. The values in rev-vdW-DF2 and RPBE are such single points on r²SCAN+rVV10's structures, and not those methods' own minima or saddles. RPBE has no dispersion term, so can put a state that dispersion binds, as it does a large adsorbed molecule, far too high.", "search": "Paths were searched with the potential PET-MAD (PET-MAD-S 1.6, learned from r²SCAN without spin), with D3(BJ) added. From 4 choices of reacting atoms it relaxed 160 poses with the bonds half made, tried to climb from 25 of them to saddles, and drove the bonds from 20 other starts, and found 14 paths, repeats included. The choices were of these sorts: over one Rh atom; with the molecule's Ga brought to a Rh atom bonded to nine Rh, and its C to a Rh atom bonded to nine Rh. A second learned potential made 84 further searches for saddles and relaxed 200 poses of the adsorbed gas. One of the lowest paths was then tried in DFT. A lower path, or another reaction altogether, may exist. Any barrier between the gas and the path's start wasn't searched for in DFT.", "zero_point_terms": "They are harmonic, from the vibrations of 14 atoms at and around the reacting bonds, with all the others held. Each is for r²SCAN+rVV10's own states, and needn't suit a method whose value is between others."}, "known_errors": ["This sort of step missed our check against measurements. Against 10 barriers from the gas to the dissociation of H₂, CH₄ and NH₃ on elemental metals, derived from experiments, r²SCAN+rVV10 was off by 0.34 eV on average (55% of their mean size), and too low in 9. Of 24 differences over 0.3 eV between those cases, r²SCAN+rVV10 had the right sign in 24, and was off by 0.26 eV (35%) on average. Most of the references are for a rigid face, where ours relaxes. That of H₂ on Ru is on the way in from the gas, where ours is a later saddle. No precursor was checked.", "In 97 random steps of this kind, searched with one potential, a second search with twice the tries found a path more than 0.1 eV lower, or one with no barrier, in 16, where barriers averaged 0.9 eV. Three slower ones hadn't ended, and neither search can find a mechanism that wasn't among its routes.", "On our structures, mostly of non-metals, VASP's single points repeated 133 of r²SCAN+rVV10's barriers to 0.008 eV on average (1% of their mean size), and 159 reaction energies to 0.012 eV (1%). A finer k-mesh moved such values by under 0.01 eV on average (under 1%), and by 0.17 eV at most.", "Energies are electronic ones, extrapolated to no smearing, with no zero-point, thermal or entropy terms and no spin–orbit coupling. They hold for this slab and coverage, and the slab's size wasn't varied for this case."], "doubts": ["Some of these results are doubtful; see the notes after them."], "reacting_bonds": {"site_and_mechanism": "over one Rh atom", "bonds_to_break": ["Ga65–C66"], "pairs_that_the_search_drew_together": ["Ga65–Rh55", "C66–Rh55"]}, "outcome": "No barrier was found along this path. DFT followed it downhill to the reacted state. It starts 0.56 eV below the reactants apart, with the gas's nearest atom 3.5 Å from one of the surface's.", "values": [{"quantity": "barrier from the path's start to its end", "definition": "No saddle was found, in r²SCAN+rVV10. The other methods didn't test that.", "eV": {"r²SCAN+rVV10": 0.0}}, {"quantity": "reaction energy, with further reactions", "definition": "The energy of the path's end less that of the reactants apart. It's negative where the step releases energy. The product is the minimum in which this path ends, and may not be the lowest. It isn't that of the equation as written, since other bonds have changed too (in the path's end, Rh50–Ga65, Rh54–Ga65, Rh54–C70 and Rh58–C70 formed, and Ga65–C70 parted).", "eV": {"r²SCAN+rVV10": -2.79, "rev-vdW-DF2": -2.4, "RPBE": -0.76}, "agreement": "The slab's 2 methods with dispersion agree on the sign, and span 0.39 eV, or 14% of r²SCAN+rVV10's value. RPBE, without dispersion, has the same sign as r²SCAN+rVV10.", "zero_point_term_to_add_eV": {"r²SCAN+rVV10": -0.02}}], "notes": ["In rev-vdW-DF2 the atoms' moments differ much from r²SCAN+rVV10's in the surface before the step and the path's end.", "In RPBE the atoms' moments differ much from r²SCAN+rVV10's in the surface before the step and the path's end."], "states": {"about": "All of these are r²SCAN+rVV10's, unless a key names another method. An atom's number is its place in the cell, and a bonded neighbour is any atom within about 1.3 times the sum of the covalent radii, which at a saddle can be a mere contact. Energies count from the surface before the step, with any arriving gas far away. Atoms' moments are Hirshfeld's. Where a molecule has no bound empty level, its LUMO is a state of its box. A d band's centre is taken from 10 eV below the Fermi level to 5 eV above. The dipole is the whole cell's, and is positive where its positive end is on top.", "in_order": [{"state": "the surface before the step", "is": "a minimum", "bonded_neighbours_Å": {"Rh55": "9 Rh at 2.66 to 2.68"}, "bader_charges_e": {"Rh55": -0.05}, "moments_muB": {"cell": 0.5, "Rh55": -0.46}, "work_function_eV": 5.22, "d_band_centres_from_the_fermi_level_eV": {"Rh55": -1.95}, "cell's_moment_by_method_muB": {"r²SCAN+rVV10": 0.5, "rev-vdW-DF2": 0.0, "RPBE": 0.0}, "dipole_e_Å": 0.01}, {"state": "the arriving gas", "is": "a molecule of GaC₃H₉", "lengths_Å": {"Ga65–C66": 1.96}, "bonded_neighbours_Å": {"Ga65": "C66 1.96, C70 1.96, C74 1.96", "C66": "H69 1.09, H67 1.09, H68 1.09, Ga65 1.96"}, "bader_charges_e": {"Ga65": 1.31, "C66": -0.41}, "homo_lumo_gap_eV": {"r²SCAN+rVV10": 5.43}}, {"state": "the path's start", "is": "no minimum, but the point from which DFT's free relaxation began, as the potential's search placed it", "energy_eV": -0.56, "lengths_Å": {"Ga65–C66": 1.97, "Ga65–Rh55": 4.0, "C66–Rh55": 3.79}}, {"state": "the path's end", "is": "a minimum", "energy_eV": -2.79, "lengths_Å": {"Ga65–C66": 2.99, "Ga65–Rh55": 2.52, "C66–Rh55": 2.12}, "bonded_neighbours_Å": {"Rh55": "C66 2.12, Ga65 2.52, 9 Rh at 2.63 to 2.81", "Ga65": "C74 1.95, Rh50 2.37, Rh54 2.52, Rh55 2.52", "C66": "H69 1.09, H67 1.09, H68 1.16, Rh55 2.12, Rh60 2.32"}, "bader_charges_e": {"Rh55": -0.03, "Ga65": 0.89, "C66": -0.25, "sum over the atoms from the gas": 0.1}, "moments_muB": {"cell": 1.8, "Rh55": -0.11, "Ga65": 0.01, "C66": 0.0}, "work_function_eV": 4.32, "dipole_e_Å": 0.5, "other_bonds_since_the_reactants": "Rh50–Ga65, Rh54–Ga65, Rh54–C70, Rh58–C70, Rh58–H72, Rh60–C66 and Rh60–H68 formed, and Ga65–C70 parted"}]}, "structures": {"about": "Positions in Å of the reacting groups and the atoms that hold them, with the vacuum along +z. The slab is periodic in its plane, so two bonded atoms may be printed a cell apart. The minima and saddles are r²SCAN+rVV10's.", "the path's start": "Rh50 4.02 -0.77 12.51; Rh54 6.70 -0.77 12.51; Rh55 5.36 1.55 12.52; Rh58 9.38 -0.77 12.50; Rh60 6.70 3.87 12.50; Ga65 5.64 0.53 16.37; C66 4.92 2.35 16.19; H67 3.97 2.38 15.66; H68 5.62 3.05 15.72; H69 4.73 2.71 17.21; C70 7.58 0.26 16.59; H71 8.06 1.17 16.97; H72 8.05 0.02 15.63; H73 7.79 -0.56 17.27; C74 4.43 -0.98 16.68; H75 4.63 -1.39 17.67; H76 3.38 -0.71 16.63; H77 4.61 -1.80 15.97", "the path's end": "Rh50 3.98 -0.79 12.49; Rh54 6.77 -0.78 12.69; Rh55 5.38 1.62 12.69; Rh58 9.40 -0.76 12.55; Rh60 6.72 3.88 12.55; Ga65 5.10 -0.15 14.47; C66 5.96 2.72 14.41; H67 5.06 2.94 14.99; H68 6.48 3.76 14.38; H69 6.67 2.15 15.02; C70 8.01 -0.82 14.41; H71 7.89 0.09 15.01; H72 9.17 -0.91 14.38; H73 7.75 -1.70 15.00; C74 5.13 -0.12 16.42; H75 6.06 0.31 16.79; H76 4.29 0.48 16.78; H77 5.03 -1.14 16.79"}, "notes_on_the_results": {"doubts": ["In r²SCAN+rVV10 this slab is slightly lower with weak magnetic moments, which are probably an artefact of the functional.", "By the path's end, Rh50–Ga65, Rh54–Ga65, Rh54–C70 and Rh58–C70 formed, and Ga65–C70 parted too. The equation doesn't show that, and the energies include it."]}, "run_times": ["search for the step's paths with the learned potential PET-MAD and D3(BJ) (77 atoms): 2,002 s on 16 vCPUs (AMD EPYC).", "first guesses at the step's saddles with the learned potential PET-MAD and D3(BJ) (77 atoms): 336 s on 16 vCPUs (AMD EPYC).", "searches for saddles and their ends with a learned potential, and not DFT, 2 runs (77 atoms): 16 to 54 s each on one shared H100.", "relaxations with a learned potential, and not DFT, 2 runs (77 atoms): 24 to 34 s each on one shared H100.", "checks of the proposed structures with the learned potential PET-MAD and D3(BJ) (77 atoms): 92 s on 8 vCPUs (AMD EPYC).", "r²SCAN+rVV10 relaxation in our DFT code, with the learned potential PET-MAD choosing the steps, 5 runs (64 to 77 atoms): 170 to 2,292 s each on 16 vCPUs (AMD EPYC, Intel Xeon).", "r²SCAN+rVV10 single point in our DFT code, with a search for lower electronic states, 7 runs (64 to 77 atoms): 391 to 2,194 s each on 16 vCPUs (AMD EPYC, Intel Xeon).", "r²SCAN+rVV10 relaxation of a molecule in our DFT code, with the learned potential PET-MAD choosing the steps (13 atoms): 26 s on 8 vCPUs (AMD EPYC).", "r²SCAN+rVV10 single point of a molecule in our DFT code, with a search for lower electronic states (13 atoms): 27 s on 8 vCPUs (AMD EPYC).", "r²SCAN+rVV10 search for saddles and their ends in our DFT code, with the learned potential PET-MAD choosing the steps (77 atoms): 3,816 s on 16 vCPUs (AMD EPYC 9755).", "search for the lowest product with the learned potential PET-MAD and D3(BJ) (77 atoms): 530 s on 16 vCPUs (AMD EPYC).", "rev-vdW-DF2 single point of a molecule in our DFT code, with a search for lower electronic states (13 atoms): 32 s on 8 vCPUs (Intel Xeon).", "RPBE single point of a molecule in our DFT code, with a search for lower electronic states (13 atoms): 15 s on 8 vCPUs (AMD EPYC).", "rev-vdW-DF2 single point in our DFT code, with a search for lower electronic states, 2 runs (64 to 77 atoms): 195 to 252 s each on 16 vCPUs (AMD EPYC).", "RPBE single point in our DFT code, with a search for lower electronic states, 2 runs (64 to 77 atoms): 196 to 229 s each on 16 vCPUs (AMD EPYC).", "r²SCAN+rVV10 force constants by finite differences in our DFT code, 2 runs (64 to 77 atoms): 913 to 11,242 s each on 16 vCPUs (AMD EPYC, Intel Xeon).", "r²SCAN+rVV10 force constants by finite differences in our DFT code (13 atoms): 409 s on 8 vCPUs (Intel Xeon)."]}